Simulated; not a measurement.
{"formula": "BiGaTeO6", "space_group": "P312", "property": "band gap under pressure", "method": {"name": "r²SCAN, from cells of slightly less and more volume with the shape and atoms relaxed, at 0 K", "program": "dft", "known_error": "In our tests of r²SCAN on nine mostly stiff crystals without moments, the gap's dE/d ln V was on average 1.0 eV from the measured one and its dE/dP 7 meV per GPa, though a soft crystal's error per GPa can be many times that."}, "notes": ["The slopes leave out spin–orbit coupling, which can change them.", "The remaining notes are on the crystal's structure and ground state.", "With spin–orbit coupling a gap in r²SCAN is usually too narrow, so it needn't be nearer the real one than the gap without."], "caution": "Some of these results are doubtful; see the notes after them.", "structure": {"cell": {"a": 5.163, "c": 5.009}, "sites": [["Bi", "1a", 0, 0, 0], ["Ga", "1d", "1/3", "2/3", 0.5], ["Te", "1f", "2/3", "1/3", 0.5], ["O", "6l", 0.3741, 0.0074, 0.2854]], "relaxed_in": "r²SCAN", "starting_structure": "a calculated one from the Open Quantum Materials Database"}, "values": {"gap_slope_with_pressure_meV_per_GPa": 14.0, "gap_slope_with_log_volume_eV": -2.05, "least_direct_gap_slope_with_log_volume_eV": -0.91, "hydrostatic_bulk_modulus_GPa": 147}, "ground_state": {"method": "r²SCAN", "program": "dft", "energy_above_hull_meV_per_atom": 0, "band_gap_eV": 2.84, "band_gap_with_spin_orbit_eV": 2.31, "magnetic_order": "none"}, "notes_on_the_results": {"notes": ["With 2% less and more volume (steps of 0.02 in ln V), and the shape and atoms relaxed, the pressure changes by +3.06 and −2.81 GPa, which is a bulk modulus of 147 GPa. Each 1% of volume changes a by 0.23% and c by 0.54%.", "The r²SCAN gap changes by +39 meV when squeezed and by −42 meV when stretched, so dE/d ln V is −2.05 eV and dE/dP is 14.0 meV per GPa.", "The least direct gap changes by +17 meV when squeezed and by −19 meV when stretched, so its dE/d ln V is −0.91 eV and its dE/dP is 6.2 meV per GPa.", "A slope of under 1 eV in the volume is within the method's error, so even its sign is unsure.", "The remaining notes are on the crystal's structure and ground state.", "Without spin–orbit coupling, a wide gap in r²SCAN of an oxide of Bi is typically within about 10% of the measured edge of absorption."]}, "run_times": {"this_property": ["r²SCAN relaxation in a fixed cell, 5 runs (9 atoms, 392 k-points): from 9 s (2 steps) to 24 s (4 steps) on 16 vCPUs (AMD EPYC), summing to 68 s.", "r²SCAN single point with band energies, 3 runs (9 atoms, 96 k-points, bands at 37 k-points): 10 to 11 s each on 4 vCPUs (AMD EPYC), summing to 31 s.", "Together these used 20 vCPU-minutes."]}}